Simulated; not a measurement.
{"formula": "SrCaZnF6", "space_group": "P-31c", "property": "orbital make-up of the electronic states", "method": {"name": "r²SCAN, with Löwdin's projections of the states", "program": "our DFT code", "known_error": "In our tests on 61 crystals, our DFT code and VASP agreed within 0.05 eV on a centre and 1 point on a share nine times in ten, but another choice of orbitals often changes a share by 10 to 60% of itself, and typically moves a centre by 0.1 eV, or by 0.3 for an early metal's d and 0.7 for a metal's p."}, "notes": ["Our DFT code projects the states on free atoms' orbitals, made orthogonal by Löwdin's method, and our own script averages over energy, so counts and shares are approximate.", "A shell's centre is the mean energy of the middle 80% of its filled states, over all its element's atoms, and its marks are the means around their 10% and 90% points. Its count includes its share of the bonds, so a formally empty shell has one too.", "What a shell has below the lowest energy that is counted, as in the 2s bands of N, O and F, is left out, so its count can be short.", "In our tests against measurement (in arXiv:1505.05245 and arXiv:2007.11150), r²SCAN put the d states of Zn and Cd 1.6 to 3.2 eV too high.", "Energies are from the valence-band top, and states are counted down to −12 eV, or −17 for Zn 3d. A shell may have gaps between its marks, so its centre is a mean and needn't be a level. Weight in a distant band can pull a mark far out, and the centre too.", "The shares of the highest filled and the lowest empty state are means over any states that are degenerate with them. Those within 0.3 eV can differ, since a flatter band nearby can outweigh that state.", "The empty d shells of Sr and Ca are projected on for the shares, and not for the counts.", "The d shells of Sr and Ca are wide enough to take in part of the neighbours' states, so their weight in the filled states can be too high.", "The remaining notes are on the crystal's structure and ground state.", "The gap of a halide in r²SCAN is typically 25 to 35% too narrow, by our tests."], "caution": "Some of these results are doubtful; see the notes after them.", "structure": {"cell": {"a": 5.608, "c": 10.222}, "sites": [["Sr", "2b", 0, 0, 0], ["Ca", "2c", "1/3", "2/3", 0.25], ["Zn", "2d", "2/3", "1/3", 0.25], ["F", "12i", 0.028, 0.3667, 0.6395]], "relaxed_in": "r²SCAN", "starting_structure": "a calculated one from the Alexandria database"}, "values": {"filled_shells": {"Zn 3d": {"electrons_per_atom": 10.0, "centre_eV": -2.45, "lower_mark_eV": -3.7, "upper_mark_eV": -0.2}, "F 2p": {"electrons_per_atom": 5.8, "centre_eV": -1.86, "lower_mark_eV": -3.4, "upper_mark_eV": -0.8}}, "shares_within_0.3_eV_of_the_valence_band_top_percent": {"F 2p": 57, "Zn 3d": 40, "Sr 4d": 1, "the rest": 2}, "shares_within_0.3_eV_of_the_conduction_band_bottom_percent": {"F 2p": 3, "Ca 3d": 1, "the rest": 95}, "shares_of_the_highest_filled_state_percent": {"F 2p": 60, "Zn 3d": 39, "the rest": 1}, "shares_of_the_lowest_empty_state_percent": {"F 2p": 2, "Ca 3d": 1, "the rest": 97}}, "ground_state": {"method": "r²SCAN", "program": "our DFT code", "energy_above_hull_meV_per_atom": 72, "magnetic_order": "none"}, "notes_on_the_results": {"notes": ["The rest of the states lies in shells that aren't named, such as most elements' outer s, or in no orbital, as between the atoms. At the conduction-band bottom it is so large that the named shells are a poor description. Most metals' empty p shells aren't projected on, so their neighbours' counts and shares take in part of that weight."]}, "run_times": {"this_property": ["Our DFT code, r²SCAN single point with density of states, 2 runs (18 atoms, 75 k-points, 864-point k-mesh for the density of states): 20 to 35 s each on 16 vCPUs.", "Of these, the runs added for the analysis of the shells (methods run: r²SCAN) used 5.3 vCPU-minutes.", "Of these, the runs added for the analysis of the band edges (methods run: r²SCAN) used 9.3 vCPU-minutes.", "A calculation may also rest on runs that weren't added for it."]}}